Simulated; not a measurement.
{"formula": "CaLaAl3O7", "space_group": "P2_1", "property": "infrared spectrum", "method": {"name": "r²SCAN, from the harmonic vibrations at Γ and the Born charges", "program": "dft", "known_error": "In our tests of r²SCAN on 200 measured infrared and Raman lines of 41 crystals, half of the frequencies were within 1.6% and nine in ten within 7%, soft ones worst, but no intensity was compared with a measurement."}, "notes": ["By symmetry, the optical modes are 35A + 34B, seen in both Raman and infrared spectra.", "Only a few kinds of bond are examined in naming a mode's motion, so it may also stretch others.", "The lines are at their harmonic, transverse frequencies. Stability away from Γ wasn't calculated. Intensities are areas, averaged over directions and for a mole of the formula as it's written. A relative one has the largest as 100. Brackets give the direction of the field that is absorbed. Only the main shares of the kinetic energy are given.", "The remaining notes are on the crystal's structure and ground state.", "The gap in r²SCAN is typically 20 to 30% too narrow, by our tests."], "values": {"infrared_active_lines": 69, "strongest_line_cm-1": 772, "its_intensity_km_per_mol": 1592, "total_intensity_km_per_mol": 8069, "highest_polar_longitudinal_frequency_cm-1": 922, "lines": [{"frequency_cm-1": 67, "symmetry": "B (⊥ b)", "relative_intensity": 2, "raman_active": true, "kinetic_energy": "Ca 52%, O 37%"}, {"frequency_cm-1": 74, "symmetry": "A (∥ b)", "relative_intensity": 0, "raman_active": true, "kinetic_energy": "Ca 52%, La 38%"}, {"frequency_cm-1": 95, "symmetry": "A (∥ b)", "relative_intensity": 0, "raman_active": true, "kinetic_energy": "La 51%, O 32%"}, {"frequency_cm-1": 98, "symmetry": "B (⊥ b)", "relative_intensity": 0, "raman_active": true, "kinetic_energy": "O 47%, Ca 26%, La 16%"}, {"frequency_cm-1": 130, "symmetry": "A (∥ b)", "relative_intensity": 0, "raman_active": true, "kinetic_energy": "La 54%, Ca 22%, O 19%"}, {"frequency_cm-1": 136, "symmetry": "A (∥ b)", "relative_intensity": 16, "raman_active": true, "kinetic_energy": "La 35%, O 33%, Ca 18%"}, {"frequency_cm-1": 138, "symmetry": "B (⊥ b)", "relative_intensity": 11, "raman_active": true, "kinetic_energy": "La 53%, O 24%, Al 15%"}, {"frequency_cm-1": 155, "symmetry": "B (⊥ b)", "relative_intensity": 6, "raman_active": true, "kinetic_energy": "La 43%, O 26%, Ca 20%"}, {"frequency_cm-1": 158, "symmetry": "A (∥ b)", "relative_intensity": 1, "raman_active": true, "kinetic_energy": "La 57%, Ca 20%"}, {"frequency_cm-1": 166, "symmetry": "A (∥ b)", "relative_intensity": 2, "raman_active": true, "kinetic_energy": "Ca 42%, O 33%, Al 22%"}, {"frequency_cm-1": 180, "symmetry": "B (⊥ b)", "relative_intensity": 0, "raman_active": true, "kinetic_energy": "La 35%, Al 31%, O 29%"}, {"frequency_cm-1": 182, "symmetry": "A (∥ b)", "relative_intensity": 0, "raman_active": true, "kinetic_energy": "O 55%, Al 29%"}, {"frequency_cm-1": 191, "symmetry": "B (⊥ b)", "relative_intensity": 20, "raman_active": true, "kinetic_energy": "O 57%, La 22%, Al 18%"}, {"frequency_cm-1": 195, "symmetry": "A (∥ b)", "relative_intensity": 0, "raman_active": true, "kinetic_energy": "O 62%, Al 22%, Ca 16%"}, {"frequency_cm-1": 209, "symmetry": "B (⊥ b)", "relative_intensity": 1, "raman_active": true, "kinetic_energy": "O 66%, Ca 22%"}, {"frequency_cm-1": 213, "symmetry": "A (∥ b)", "relative_intensity": 0, "raman_active": true, "kinetic_energy": "O 63%, Al 22%"}, {"frequency_cm-1": 214, "symmetry": "A (∥ b)", "relative_intensity": 2, "raman_active": true, "kinetic_energy": "O 66%, Al 20%"}, {"frequency_cm-1": 214, "symmetry": "B (⊥ b)", "relative_intensity": 5, "raman_active": true, "kinetic_energy": "O 41%, Ca 38%"}, {"frequency_cm-1": 229, "symmetry": "B (⊥ b)", "relative_intensity": 1, "raman_active": true, "kinetic_energy": "O 66%, Al 16%"}, {"frequency_cm-1": 234, "symmetry": "A (∥ b)", "relative_intensity": 5, "raman_active": true, "kinetic_energy": "O 44%, Ca 43%"}, {"frequency_cm-1": 247, "symmetry": "B (⊥ b)", "relative_intensity": 11, "raman_active": true, "kinetic_energy": "O 44%, Ca 35%, Al 21%"}, {"frequency_cm-1": 248, "symmetry": "A (∥ b)", "relative_intensity": 9, "raman_active": true, "kinetic_energy": "O 62%, Al 22%"}, {"frequency_cm-1": 255, "symmetry": "A (∥ b)", "relative_intensity": 0, "raman_active": true, "kinetic_energy": "O 75%, Al 22%"}, {"frequency_cm-1": 269, "symmetry": "B (⊥ b)", "relative_intensity": 5, "raman_active": true, "kinetic_energy": "O 70%"}, {"frequency_cm-1": 281, "symmetry": "A (∥ b)", "relative_intensity": 3, "raman_active": true, "kinetic_energy": "O 86%"}, {"frequency_cm-1": 281, "symmetry": "B (⊥ b)", "relative_intensity": 0, "raman_active": true, "kinetic_energy": "O 81%"}, {"frequency_cm-1": 291, "symmetry": "A (∥ b)", "relative_intensity": 2, "raman_active": true, "kinetic_energy": "O 82%"}, {"frequency_cm-1": 294, "symmetry": "A (∥ b)", "relative_intensity": 2, "raman_active": true, "kinetic_energy": "O 80%, Al 16%"}, {"frequency_cm-1": 298, "symmetry": "B (⊥ b)", "relative_intensity": 9, "raman_active": true, "kinetic_energy": "O 64%, Al 32%"}, {"frequency_cm-1": 304, "symmetry": "B (⊥ b)", "relative_intensity": 7, "raman_active": true, "kinetic_energy": "O 52%, Al 25%, Ca 22%"}, {"frequency_cm-1": 309, "symmetry": "A (∥ b)", "relative_intensity": 0, "raman_active": true, "kinetic_energy": "O 69%, Al 24%"}, {"frequency_cm-1": 327, "symmetry": "B (⊥ b)", "relative_intensity": 7, "raman_active": true, "kinetic_energy": "O 54%, Al 40%"}, {"frequency_cm-1": 338, "symmetry": "B (⊥ b)", "relative_intensity": 2, "raman_active": true, "kinetic_energy": "O 82%, Al 15%"}, {"frequency_cm-1": 341, "symmetry": "A (∥ b)", "relative_intensity": 5, "raman_active": true, "kinetic_energy": "O 61%, Al 39%"}, {"frequency_cm-1": 366, "symmetry": "B (⊥ b)", "relative_intensity": 8, "raman_active": true, "kinetic_energy": "O 64%, Al 31%"}, {"frequency_cm-1": 377, "symmetry": "A (∥ b)", "relative_intensity": 34, "raman_active": true, "kinetic_energy": "O 70%, Al 30%"}, {"frequency_cm-1": 378, "symmetry": "B (⊥ b)", "relative_intensity": 27, "raman_active": true, "kinetic_energy": "O 66%, Al 32%"}, {"frequency_cm-1": 384, "symmetry": "B (⊥ b)", "relative_intensity": 5, "raman_active": true, "kinetic_energy": "O 63%, Al 34%"}, {"frequency_cm-1": 392, "symmetry": "A (∥ b)", "relative_intensity": 2, "raman_active": true, "kinetic_energy": "O 65%, Al 35%"}, {"frequency_cm-1": 421, "symmetry": "A (∥ b)", "relative_intensity": 0, "raman_active": true, "kinetic_energy": "O 76%, Al 22%"}, {"frequency_cm-1": 425, "symmetry": "B (⊥ b)", "relative_intensity": 0, "raman_active": true, "kinetic_energy": "O 61%, Al 37%"}, {"frequency_cm-1": 425, "symmetry": "A (∥ b)", "relative_intensity": 2, "raman_active": true, "kinetic_energy": "O 64%, Al 35%"}, {"frequency_cm-1": 475, "symmetry": "B (⊥ b)", "relative_intensity": 0, "raman_active": true, "kinetic_energy": "O 84%"}, {"frequency_cm-1": 498, "symmetry": "A (∥ b)", "relative_intensity": 1, "raman_active": true, "kinetic_energy": "O 86%"}, {"frequency_cm-1": 501, "symmetry": "B (⊥ b)", "relative_intensity": 1, "raman_active": true, "kinetic_energy": "O 89%"}, {"frequency_cm-1": 555, "symmetry": "B (⊥ b)", "relative_intensity": 0, "raman_active": true, "kinetic_energy": "O 78%, Al 22%", "motion": "stretches Al–O"}, {"frequency_cm-1": 587, "symmetry": "A (∥ b)", "relative_intensity": 3, "raman_active": true, "kinetic_energy": "O 62%, Al 38%", "motion": "stretches Al–O"}, {"frequency_cm-1": 596, "symmetry": "A (∥ b)", "relative_intensity": 0, "raman_active": true, "kinetic_energy": "O 63%, Al 37%"}, {"frequency_cm-1": 601, "symmetry": "B (⊥ b)", "relative_intensity": 17, "raman_active": true, "kinetic_energy": "O 69%, Al 31%"}, {"frequency_cm-1": 612, "symmetry": "B (⊥ b)", "relative_intensity": 4, "raman_active": true, "kinetic_energy": "O 65%, Al 34%", "motion": "stretches Al–O"}, {"frequency_cm-1": 614, "symmetry": "A (∥ b)", "relative_intensity": 0, "raman_active": true, "kinetic_energy": "O 61%, Al 39%", "motion": "stretches Al–O"}, {"frequency_cm-1": 642, "symmetry": "A (∥ b)", "relative_intensity": 1, "raman_active": true, "kinetic_energy": "Al 51%, O 49%", "motion": "stretches Al–O"}, {"frequency_cm-1": 650, "symmetry": "B (⊥ b)", "relative_intensity": 6, "raman_active": true, "kinetic_energy": "Al 61%, O 39%", "motion": "stretches Al–O"}, {"frequency_cm-1": 672, "symmetry": "A (∥ b)", "relative_intensity": 0, "raman_active": true, "kinetic_energy": "Al 62%, O 38%", "motion": "stretches Al–O"}, {"frequency_cm-1": 694, "symmetry": "B (⊥ b)", "relative_intensity": 5, "raman_active": true, "kinetic_energy": "Al 54%, O 45%", "motion": "stretches Al–O"}, {"frequency_cm-1": 756, "symmetry": "A (∥ b)", "relative_intensity": 7, "raman_active": true, "kinetic_energy": "O 67%, Al 32%", "motion": "stretches Al–O"}, {"frequency_cm-1": 759, "symmetry": "B (⊥ b)", "relative_intensity": 3, "raman_active": true, "kinetic_energy": "O 58%, Al 42%", "motion": "stretches Al–O"}, {"frequency_cm-1": 759, "symmetry": "A (∥ b)", "relative_intensity": 6, "raman_active": true, "kinetic_energy": "O 64%, Al 36%", "motion": "stretches Al–O"}, {"frequency_cm-1": 766, "symmetry": "A (∥ b)", "relative_intensity": 7, "raman_active": true, "kinetic_energy": "O 64%, Al 36%", "motion": "stretches Al–O"}, {"frequency_cm-1": 772, "symmetry": "B (⊥ b)", "relative_intensity": 100, "raman_active": true, "kinetic_energy": "O 51%, Al 48%", "motion": "stretches Al–O"}, {"frequency_cm-1": 774, "symmetry": "B (⊥ b)", "relative_intensity": 49, "raman_active": true, "kinetic_energy": "O 70%, Al 30%", "motion": "stretches Al–O"}, {"frequency_cm-1": 793, "symmetry": "A (∥ b)", "relative_intensity": 40, "raman_active": true, "kinetic_energy": "O 71%, Al 29%", "motion": "stretches Al–O"}, {"frequency_cm-1": 805, "symmetry": "B (⊥ b)", "relative_intensity": 3, "raman_active": true, "kinetic_energy": "O 71%, Al 29%", "motion": "stretches Al–O"}, {"frequency_cm-1": 822, "symmetry": "A (∥ b)", "relative_intensity": 7, "raman_active": true, "kinetic_energy": "O 72%, Al 28%", "motion": "stretches Al–O"}, {"frequency_cm-1": 843, "symmetry": "B (⊥ b)", "relative_intensity": 5, "raman_active": true, "kinetic_energy": "O 76%, Al 24%", "motion": "stretches Al–O"}, {"frequency_cm-1": 848, "symmetry": "A (∥ b)", "relative_intensity": 3, "raman_active": true, "kinetic_energy": "O 80%, Al 20%", "motion": "stretches Al–O"}, {"frequency_cm-1": 861, "symmetry": "B (⊥ b)", "relative_intensity": 15, "raman_active": true, "kinetic_energy": "O 75%, Al 25%", "motion": "stretches Al–O"}, {"frequency_cm-1": 906, "symmetry": "A (∥ b)", "relative_intensity": 5, "raman_active": true, "kinetic_energy": "O 77%, Al 23%", "motion": "stretches Al–O"}, {"frequency_cm-1": 908, "symmetry": "B (⊥ b)", "relative_intensity": 2, "raman_active": true, "kinetic_energy": "O 76%, Al 24%", "motion": "stretches Al–O"}]}, "structure": {"cell": {"a": 5.158, "b": 7.807, "c": 7.796, "beta": 90.33}, "sites": [["Ca", "2a", 0.0209, 0, 0.4196], ["La", "2a", 0.0043, 0.6762, 0.0959], ["Al", "2a", 0.4636, 0.194, 0.5991], ["Al", "2a", 0.4579, 0.4813, 0.8853], ["Al", "2a", 0.5007, 0.8364, 0.757], ["O", "2a", 0.2064, 0.9734, 0.1057], ["O", "2a", 0.2004, 0.6922, 0.3877], ["O", "2a", 0.3109, 1.0043, 0.6728], ["O", "2a", 0.298, 0.4148, 0.0762], ["O", "2a", 0.3174, 0.233, 0.4002], ["O", "2a", 0.3061, 0.6799, 0.8534], ["O", "2a", 0.3183, 0.3487, 0.7311]], "relaxed_in": "r²SCAN", "starting_structure": "a calculated one from the Materials Project"}, "ground_state": {"method": "r²SCAN", "program": "dft", "energy_above_hull_meV_per_atom": 10, "magnetic_order": "none"}, "notes_on_the_results": {"notes": ["The Born charges, as means over directions and each element's atoms, are 2.43 for Ca, 3.91 for La, 2.53 for Al and −1.99 for O. A line's dipole needn't follow from the mean Born charges, since their principal values run from −2.54 to −1.43 for O."]}, "run_times": {"this_property": ["r²SCAN DFPT Γ-point phonons, permittivity and Born charges with their ground state (24 atoms, 36 k-points, further k-points of its own for the field's response): 44 s on 16 vCPUs (AMD EPYC)."]}}